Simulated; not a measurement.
{"formula": "Bi2SiO5", "space_group": "Cmc2_1", "property": "core-level shift in X-ray photoemission", "of": {"line": "Bi 4f", "reference": "bismuth, in space group 166"}, "method": {"name": "r²SCAN without spin–orbit coupling, with a core electron taken out of one atom in a supercell of 96 atoms, and the valence electrons relaxed (ΔSCF). Our own script subtracts the reference crystal's result", "program": "VASP 6.6.1, with our DFT code and pydefect 0.10.1 for a charged supercell's images", "known_error": "In our tests on 16 lines of oxides with a gap, 11 shifts were 0.4 to 1.5 eV above the measured ones, by 1.1 on average, and the others, which were Ti's and those of the narrow-gap Bi₂O₂Se, were up to 0.8 below them."}, "notes": ["The hole leaves the supercell charged. The screening part includes a correction of +0.41 eV for its periodic images, with the electrons' permittivity of 4.2 to 4.8 that our DFT code gives in r²SCAN.", "Counted from the valence band's top, as the known error's measurements of such crystals are too, a shift tells as much of that top as of the atom's charge. Counted from the Fermi level, as most spectra are, the line would lie higher by up to that top's real distance from the conduction band. The top is r²SCAN's, whose error differs between kinds of state, so a small shift between two crystals with unlike tops may be the functional's.", "A positive shift is a higher binding energy than the reference's. The initial-state part is from the level's depth in the ground state, and the screening part is positive where the hole is screened less well than in the reference. Satellites, vibrations and surfaces are left out.", "The level's depth is from the crystal's own cell, and the screening part from two runs of the supercell with the same settings, with the hole and without. There the hole's atom is a species of its own, and the others may have softer PAW files.", "The reference was calculated at its measured structure.", "The remaining notes are on the crystal's structure and ground state.", "With spin–orbit coupling a gap in r²SCAN is usually too narrow, so it needn't be nearer the real one than the gap without."], "caution": "Some of these results are doubtful; see the notes after them.", "values": {"binding_energy_from_the_valence_band_top_eV": 157.18, "binding_energy_shift_eV": 0.18, "initial_state_part_eV": -1.23, "screening_part_eV": 1.41, "counted_from": "the valence band's top", "reference_counted_from": "the Fermi level"}, "structure": {"cell": {"a": 15.236, "b": 5.49, "c": 5.34}, "sites": [["Bi", "8b", 0.1654, 0.2186, 0], ["Si", "4a", 0, 0.3223, 0.4382], ["O", "4a", 0, 0.4777, 0.7036], ["O", "8b", 0.0909, 0.1741, 0.4179], ["O", "8b", 0.2512, 0.4864, 0.2248]], "relaxed_in": "r²SCAN", "starting_structure": "a calculated one from the Materials Project"}, "ground_state": {"method": "r²SCAN", "program": "our DFT code", "energy_above_hull_meV_per_atom": 11, "magnetic_order": "none"}, "notes_on_the_results": {"notes": ["In the supercell of the reference, bismuth, the hole raises the Fermi level by 0.3 eV, so these energies may all be too low by up to that much.", "The remaining notes are on the crystal's structure and ground state.", "Without spin–orbit coupling, a wide gap in r²SCAN of an oxide of Bi is typically within about 10% of the measured edge of absorption."]}, "run_times": {"this_property": ["Our DFT code, r²SCAN DFPT permittivity and Born charges with their ground state (16 atoms, 36 k-points, 36-point k-mesh for the density and further k-points of its own for the field's response): 9 s on 16 vCPUs (AMD EPYC).", "pydefect, image-charge correction: 2 s on 4 vCPUs (AMD EPYC).", "Its runs, timed or not, include those on its reference."]}}